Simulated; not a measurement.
{"formula": "MgInTiCl6", "space_group": "Cc", "property": "band gap", "method": {"name": "HSE06, without phonons or spin–orbit coupling", "program": "dft", "known_error": "In our tests on 44 magnetic insulators of 3d metals, HSE06 missed the measured gap, mostly an edge of absorption, by 0.7 eV on average, and was usually too wide."}, "notes": ["The least direct gap is taken within one spin.", "Excitations within a partly filled d shell can absorb light far below this gap.", "HSE06 with spin–orbit coupling isn't set up here for magnets.", "Spin–orbit coupling, which is left out, may change this gap.", "Coordinates of k are in the reciprocal axes of the conventional cell.", "The remaining notes are on the crystal's structure and ground state.", "r²SCAN+U+rVV10 can choose the wrong magnetic order, or give one to a crystal that really has none.", "A U can give moments to a compound with one d electron that really has none, as it does the metal SrVO₃, and VO₂, whose ions really pair.", "With a U, an order of the d orbitals can distort a crystal far more than it really does."], "caution": "The crystal's structure or ground state is in some doubt; see the notes after the results.", "values": {"band_gap_eV": 2.56, "gap_type": "indirect, but nearly direct", "valence_top_at": "Γ", "conduction_bottom_at": "zone-boundary point k = (0, 1, 0)", "least_direct_gap_eV": 2.57, "least_direct_gap_at": "zone-boundary point k = (0, 1, 0)", "band_gap_with_spin_orbit_eV": null, "sizes_of_the_largest_moments_within_atomic_spheres_μB": {"Ti": 0.83}}, "structure": {"cell": {"a": 6.425, "b": 11.122, "c": 13.59, "beta": 90.03}, "sites": [["Mg", "4a", 0, 0.1651, 0], ["In", "4a", 0.0072, 0.4997, 0.75], ["Ti", "4a", 0.0037, 0.1674, 0.5], ["Cl", "4a", 0.1318, 0.0048, 0.3974], ["Cl", "4a", 0.1872, 0.3121, 0.3948], ["Cl", "4a", 0.1931, 0.3146, 0.8975], ["Cl", "4a", 0.312, 0.1844, 0.6031], ["Cl", "4a", 0.3219, 0.1868, 0.1022], ["Cl", "4a", 0.3783, 0.4971, 0.1052]], "relaxed_in": "r²SCAN+U+rVV10 (U = 1.4 eV on Ti)", "starting_structure": "a calculated one from the Alexandria database"}, "ground_state": {"method": "r²SCAN+U+rVV10", "program": "dft", "energy_above_hull_meV_per_atom": 19, "band_gap_eV": 1.64, "magnetic_order": "ferromagnetic", "kind_of_order_is_decided_in_this_method": false}, "notes_on_the_results": {"notes": ["Both edges belong to the majority spin.", "The remaining notes are on the crystal's structure and ground state.", "The crystal's relaxation began in space group P-31c with 18 atoms in the primitive cell, and didn't keep that symmetry.", "The magnetic order is undecided, since the lowest states are too close to rank with confidence.", "The gap depends on the order: in r²SCAN+U+rVV10 and on the same k-points, another state, with opposed spins and no net moment, has a gap that is 0.14 eV wider."]}, "run_times": {"this_property": ["HSE06 single point with band energies (18 atoms, 24 k-points, bands at 4 k-points, spin-polarised): 3.0 min on 32 vCPUs (Intel Xeon)."]}}